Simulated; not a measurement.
{"formula": "NbPt12Al3", "space_group": "P4/mmm", "property": "optical response and colour of a metal", "method": {"name": "r²SCAN", "program": "dft", "known_error": "In our tests on 21 metals, its reflectance near 633 nm missed the measured one by 4 percentage points in the median, but by 19 to 28 in copper, TiN and AuAl₂, and in an earlier test by 38 in VN."}, "notes": ["The spectrum is that of independent particles, without local fields or spin–orbit coupling. The free electrons' damping isn't calculated, but taken as 0.1 eV. The transitions between bands are smeared by 0.1 eV, and their lifetimes, which would smooth peaks and dips, are left out.", "A reflectance is a flat surface's at normal incidence, and the colour is that of its mirror reflection in daylight. They and ε are means over polarisations. The film is free-standing and has that mean ε, and the sunlight is AM1.5G. The sphere is far smaller than the wavelength, and a value for a range is a mean over photon energy.", "The lowest plasmon is taken as the first energy at which ε₁ rises through zero with an ε₂ under 2, or under 5 if that zero is sharp."], "values": {"unscreened_plasma_energy_of_free_electrons_eV": 2.88, "least_unscreened_plasma_energy_over_polarisations_eV": 2.57, "polarisation_of_plasmon_and_onset": "across c", "lowest_plasmon_eV": null, "interband_onset_eV": null, "reflectance_percent": {"450 nm": 63, "550 nm": 63, "633 nm": 59, "650 nm": 59}, "permittivity_at_633_nm": {"ε1": 12, "ε2": 36}, "interband_ε2": {"0.5 eV": 32, "0.75 eV": 31, "1 eV": 30, "1.25 eV": 33, "1.5 eV": 34, "2 eV": 36, "3 eV": 20, "5 eV": 6.4}, "colour_CIELAB": {"L*": 83, "a*": -2, "b*": 0, "C*": 2}, "sunlight_absorbed_by_an_opaque_piece_percent": 41, "daylight_through_a_10_nm_film_percent": 10, "width_of_hyperbolic_range_eV": 0.0, "absorption_of_a_small_sphere_in_water_um2_per_um3": {"400 to 700 nm": 8.8, "700 to 1350 nm": 2.7}, "mean_interband_ε2_from_800_to_2500_nm": 32}, "structure": {"cell": {"a": 3.917, "c": 15.612}, "sites": [["Nb", "1a", 0, 0, 0], ["Pt", "1c", 0.5, 0.5, 0], ["Pt", "1d", 0.5, 0.5, 0.5], ["Pt", "2h", 0.5, 0.5, 0.2508], ["Pt", "4i", 0, 0.5, 0.1257], ["Pt", "4i", 0, 0.5, 0.3763], ["Al", "1b", 0, 0, 0.5], ["Al", "2g", 0, 0, 0.259]], "relaxed_in": "r²SCAN", "starting_structure": "a calculated one from the Alexandria database"}, "ground_state": {"method": "r²SCAN", "program": "dft", "energy_above_hull_meV_per_atom": 2, "magnetic_order": "none"}, "notes_on_the_results": {"notes": ["The free electrons' plasma energy is 2.88 eV (3.0 across c and 2.6 along c). The plasmon is given for light polarised across c, where the crystal conducts best. That polarisation's ε₁ first rises through zero at 0.48 eV, but with an ε₂ of 44 that is too damped to count as a plasmon. That polarisation has no plasmon up to 24 eV.", "Up to 8 eV, the mean ε₂ of the transitions between bands has a local peak of 40 at 2.2 eV. For light polarised across c, the ε₂ of the transitions between bands is already over 1 at 0.3 eV, the lowest energy that is looked at, so no onset is given.", "The absorption of a small sphere of it in water has no strong, clear peak between 0.5 and 5 eV, but rises to 81 μm² per μm³ by 5 eV. The sphere's plasmon needs ε₁ near −3.5 and a small ε₂.", "From 6.55 eV to 6.77 eV, ε₁ is negative for one polarisation and positive for another, and that is the widest of several such stretches. But to count as hyperbolic it has to be larger in size than ε₂ in both, and no such range is 0.05 eV wide. Within that stretch it comes nearest at 6.68 eV, where ε is 0.48 + 5.9i across c and −0.23 + 5.8i along c."]}, "run_times": {"this_property": ["r²SCAN single point with independent-particle optics (16 atoms, 256 k-points, 128-point k-mesh for the optics, 260 bands, k·p interpolation between the k-points): 4.1 min on 4 vCPUs (Intel Xeon)."]}}